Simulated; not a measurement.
{"material": "amorphous La₆₄Hf₃₀Zr₆ oxide", "nominal_atomic_percent": {"Hf": 11.19, "La": 23.88, "O": 62.69, "Zr": 2.24}, "how_its_cells_were_made": "The learned potential PET-MAD-S 1.6 cooled 6 melts of about 100 atoms (starting temperature 4200 to 4500 K) at 93 to 99 K/ps, with its pressure corrected to DFT's, to 45% of their starting temperature, and then to 300 K in a few ps. VASP, in r²SCAN+rVV10 without spin, then relaxed each glass's atoms and volume at 0 K. Springs kept the hot anions from pairing. So fast a quench leaves more disorder than a real glass has, and the composition may really crystallise or unmix.", "cell": "Number 2 of 6. One cell's values scatter about the glass's.", "atoms_in_the_cell": {"Hf": 11, "La": 24, "O": 62, "Zr": 2}, "structure": {"method": "A learned potential's quench, last relaxed in r²SCAN+rVV10 by our DFT code.", "cubic_cell_side_angstrom": 11.542, "positions_angstrom": {"Hf": [[2.29, 4.19, 2.26], [11.52, 4.87, 5.17], [3.39, 8.95, 7.69], [10.52, 1.53, 7.03], [9.54, 11.3, 9.48], [5.99, 7.49, 5.12], [8.83, 7.21, 6.6], [7.11, 4.95, 11.2], [6.71, 1.72, 8.11], [4.75, 3.36, 5.22], [9.61, 3.41, 9.5]], "La": [[0.93, 6.61, 0.42], [8.34, 3.64, 5.41], [10.04, 3.94, 1.55], [6.71, 8.75, 9.07], [9.13, 7.54, 11.2], [4.35, 2.88, 10.73], [0.73, 1.73, 11.41], [4.97, 10.83, 5.23], [7.51, 1.44, 0.49], [10.2, 10.71, 1.73], [0.62, 9.73, 5.67], [0.06, 6.8, 8.37], [1.98, 4.19, 8.3], [4.1, 6.76, 10.77], [2.68, 0.87, 7.74], [2.73, 6.71, 4.75], [0.36, 1.46, 4.07], [6.61, 9.19, 1.95], [9.74, 7.13, 3.36], [5.96, 5.2, 2.63], [4.28, 10.81, 10.61], [8.64, 10.82, 5.26], [2.54, 9.52, 2.2], [5.72, 5.38, 7.96]], "O": [[9.73, 2.4, 11.24], [7.9, 11.32, 1.97], [1.57, 8.18, 7.17], [6.17, 3.27, 6.84], [0.61, 0.5, 6.43], [7.8, 6.47, 4.79], [9.06, 5.04, 10.65], [2.29, 10.2, 9.13], [0.32, 6.6, 4.17], [5.65, 9.07, 11.26], [0.43, 9.17, 1.22], [3.0, 2.54, 1.33], [4.67, 10.63, 2.67], [5.11, 4.83, 0.39], [1.02, 3.78, 3.7], [6.73, 0.39, 6.59], [7.37, 6.46, 1.1], [3.34, 2.83, 6.6], [4.95, 1.3, 8.99], [6.87, 7.47, 7.06], [4.37, 8.39, 5.92], [8.75, 2.74, 7.73], [3.01, 10.6, 6.41], [2.21, 0.28, 3.1], [2.28, 2.24, 9.7], [6.51, 3.54, 4.15], [10.38, 6.29, 1.29], [10.73, 10.78, 3.99], [4.06, 4.67, 9.26], [9.85, 4.55, 3.84], [11.07, 11.13, 10.86], [2.62, 6.14, 1.98], [4.96, 10.09, 8.43], [10.78, 1.57, 9.04], [9.25, 7.5, 8.5], [11.41, 8.15, 10.29], [7.56, 3.63, 1.25], [10.02, 5.63, 6.42], [11.41, 3.09, 6.18], [2.23, 11.28, 0.23], [7.86, 0.81, 9.62], [1.8, 6.11, 9.84], [11.0, 1.56, 1.97], [4.61, 1.52, 4.23], [8.93, 8.72, 1.85], [5.27, 7.41, 3.24], [9.67, 11.11, 7.5], [0.81, 4.15, 0.81], [9.77, 8.63, 5.65], [2.08, 8.82, 4.23], [11.21, 4.37, 9.0], [5.01, 5.61, 5.63], [3.82, 4.25, 3.64], [6.6, 6.48, 9.94], [6.78, 9.37, 4.61], [2.7, 8.56, 11.45], [9.44, 1.47, 5.27], [5.17, 1.02, 0.62], [8.61, 9.75, 10.29], [1.49, 5.46, 6.38], [6.81, 3.41, 9.82], [4.38, 7.46, 8.61]], "Zr": [[1.09, 9.74, 10.79], [3.94, 1.0, 2.41]]}}, "density": {"method": "The volume that VASP's r²SCAN+rVV10 gave after the learned potential's quench.", "known_error": "It was 4% from the measured density (root mean square) in 45 oxide glasses and dense films.", "g_per_cm3": 6.99}, "thermal_conductivity": {"method": "Calculated by the harmonic theory of Allen and Feldman, in r²SCAN+rVV10 without spin, by our plane-wave PAW DFT code. That relaxed the cell's atoms again at its volume, to 0.003 eV/Å, and found its force constants by perturbation theory, at 500 eV and Γ. They were interpolated to 4×4×4 wavevectors, with the long-ranged forces of the Born charges. A mode's diffusivity sums its couplings to the others by the heat flux, and we gave that sum's delta function a Gaussian's standard deviation of 0.88 meV, which is four spacings of the lower half of the modes. The modes have Bose–Einstein statistics, and the structure is frozen at every temperature. Anharmonicity, the long free paths of sound waves, any electrons' heat and a film's interfaces are left out.", "known_error": "It usually reads low, and it failed its check on films. For about 55 bulk oxide glasses at room temperature, it gave a median 0.8 of the measured value, and 0.65 to 1.1 for eight in ten. About a quarter of those were measured as diffusivities, which we multiplied by our own heat capacities. For 19 oxide and nitride films the median was 0.8 too, but that range was 0.5 to 1.6, and it predicted the changes between one laboratory's films no better than assuming none. In–Zn and In–Ga–Zn oxides read 0.45 to 0.75, and no oxide of Hf or Zr could be checked. Other temperatures are nearly unchecked, and the cold values can be much lower still, as Si₃N₄'s was at 100 K.", "at_300_k_w_per_m_k": 0.744, "along_x_y_and_z_at_300_k_w_per_m_k": [0.745, 0.753, 0.733], "by_temperature_w_per_m_k": {"100 K": 0.424, "150 K": 0.556, "200 K": 0.645, "250 K": 0.704, "300 K": 0.744, "400 K": 0.79, "500 K": 0.815, "600 K": 0.829}}, "dielectric_response": {"method": "Perturbation theory in r²SCAN+rVV10 by our DFT code, on a shifted 2×2×2 mesh, with the ions' part from the harmonic modes at Γ. One soft mode can dominate that part in a cell.", "known_error": "These weren't themselves checked against measurements. In 356 oxide cells both constants were a median 2% above those of a method in VASP, whose static constant erred by about 25% against measured oxides. That one was 1.6 to 1.8 times too high for five of nine films with much La or Zr, and only 0.4 to 0.6 of the four highest measured constants, those of Nb₂O₅, SrTa₂O₆, LaLuO₃ and a bismuth borate.", "electronic_dielectric_constant": 4.26, "static_dielectric_constant": 24.7, "mean_born_charges_e": {"Hf": 4.81, "La": 4.16, "O": -2.62, "Zr": 4.91}}, "run_times": ["r²SCAN+rVV10 relaxation, perturbation theory with a field and Allen–Feldman sums in our DFT code (99 atoms): 786 s on 16 vCPUs (AMD EPYC)."]}